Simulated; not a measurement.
{"material": "amorphous SiO₂/largely crystalline HfO₂ with an oxide layer of Tl", "family": "dipole layers between amorphous silica and largely crystalline hafnia", "design": {"dopant": "Tl", "codopant": null, "share": 50}, "added_cations_1e14_per_cm2": {"Tl": 7.26}, "method": "Learned potentials made this structure. NEP89 quenched the two films, and PET-MAD relaxed them, and then, with every mass set to 25 u, melted the middle of the stack at 5000 K, held it at 3200 K for 4.5 ps, cooled it to 1400 K in 9 ps and then to 100 K, and relaxed it. r²SCAN at 500 eV (PAW, Γ point, dipole correction) then relaxed it for up to 12 steps, towards 0.12 eV/Å. Atoms tagged 0 stayed where the potentials put them, and those tagged 2 moved as one body. The undoped stacks' and crystalline oxides' values were calculated beforehand in the DFT code, with the same PAW files. A threshold shift is the vacuum step of a blank, which is the same stack with a layer of HfO₂, less this stack's.", "check_against_measurements": "This method missed its check: for six elements, differences between mean shifts were 0.32 V off, where 0.25 was allowed and predicting no change gives 0.44. That supports a large change's direction, and not its size. The other quantities are unchecked. No measured shift was compared for Tl.", "limits": "There is no silicon channel, gate metal or fixed charge, and the layer was put at the interface by hand. The potentials have no explicit long-range electrostatics. PET-MAD's energies favour large dipoles more than r²SCAN's do, so it probably exaggerates differences between layers. The slab's free faces can set its gap. The melt's height is fixed by an assumed volume for each oxide, which the added thickness mostly repeats.", "note": "This is one small glass. Its step scatters from glass to glass by 0.6 to 1.2 V, depending on the layer, so only the mean of many is a prediction. A state's shares are as the DFT code divides it among the atoms, and another division would give other shares.", "zero_of_the_shifts": "The blank only adds HfO₂ to HfO₂, which should shift nothing, yet its vacuum step lies 0.26 ± 0.05 V from that of the stack with no layer, for an unknown cause. So the zero of these shifts is unsure by about that much, and those from the blank were mostly more negative than the measured ones.", "threshold_shift_of_all_cells_V": {"mean": -1.111, "standard_error": 0.082, "cells": 122, "mean_from_the_stack_with_no_layer": -0.859}, "r2SCAN": {"vacuum_step_hafnia_less_silica_eV": 0.151, "slab_gap_eV": 2.935, "highest_filled_state_shares": {"O": 0.58, "Si": 0.01, "Hf": 0.02, "Tl": 0.4}, "lowest_empty_state_shares": {"O": 0.28, "Si": 0.02, "Hf": 0.09, "Tl": 0.61}, "threshold_shift_V": -1.769, "largest_force_left_eV_per_angstrom": 0.081, "dopants": {"Tl": {"effective_coordination_number": 2.75, "oxygen_bond_angstrom": 2.517, "share_of_its_oxygens_on_Si": 0.52, "share_of_its_oxygens_on_Hf": 0.52}}, "Si_O_Si_bridges": 47, "oxygens_on_one_Si": 3, "O_O_bonds": 0}, "structure_from_the_learned_potentials": {"cell_angstrom": [10.5, 10.5, 30.0], "elements": "O O O O O O Si Si O Si Si O Si Si O O O Si O O O O O Si O Si O O O O O O Si O O Si Si Si O Si O O O O Si O O O Si O O Si Si Si O Si O O O Si O Si O O O Si O O O Si O O O Hf O Hf O O Hf O O O O O Hf Hf O O O O O O Hf O Hf O O O O Hf O O O O O O Hf Hf Hf Hf O O Hf O O O Hf Hf O O O Hf O O O Hf Hf Hf O Hf O O O Hf Hf O O Hf O O O O O Hf Tl O Tl Tl Tl Tl O O Tl Tl Tl O", "tags": "010010110101110000001111100001100101110110010101000011100010001111111111211221122212122212112112111122211112121122222122212122222121121112112111111111111111", "positions_angstrom": [[6.141, 8.973, 7.778], [10.14, 4.234, 11.718], [9.391, 1.949, 9.538], [10.166, 5.298, 6.732], [0.679, 7.741, 10.432], [6.963, 2.756, 8.89], [8.334, 3.198, 9.616], [2.428, 9.382, 12.957], [1.742, 6.793, 5.96], [4.253, 8.642, 10.904], [8.683, 5.002, 7.338], [8.726, 0.422, 11.63], [8.716, 3.87, 12.382], [6.833, 8.804, 15.597], [5.403, 3.307, 6.933], [3.148, 7.397, 8.137], [1.824, 9.548, 8.461], [3.17, 6.574, 6.732], [3.683, 3.306, 8.91], [4.172, 9.455, 9.527], [5.297, 9.212, 12.002], [8.856, 2.548, 13.301], [9.133, 7.326, 12.118], [3.408, 3.586, 10.489], [4.483, 7.052, 10.706], [0.199, 6.823, 6.482], [8.494, 9.266, 7.054], [4.538, 7.1, 6.004], [6.724, 8.22, 5.483], [0.469, 1.447, 12.05], [1.771, 3.423, 13.082], [7.877, 6.436, 7.117], [0.592, 8.653, 9.048], [2.081, 4.505, 10.719], [10.077, 9.801, 9.531], [9.035, 0.413, 10.016], [0.281, 7.492, 11.996], [5.417, 8.549, 13.618], [7.638, 0.006, 9.292], [7.655, 6.568, 12.317], [5.485, 7.857, 15.272], [3.407, 5.007, 6.984], [8.854, 4.558, 8.911], [1.077, 6.148, 12.561], [5.357, 8.448, 6.421], [8.041, 5.154, 13.087], [4.016, 9.436, 6.763], [3.096, 2.168, 11.276], [8.147, 7.855, 6.272], [7.968, 3.675, 6.653], [6.979, 1.038, 6.945], [7.304, 10.127, 7.766], [1.972, 1.875, 12.448], [5.407, 5.748, 10.4], [6.342, 9.791, 14.265], [4.506, 4.257, 7.899], [0.11, 7.644, 7.884], [5.345, 5.358, 8.813], [6.482, 7.342, 13.081], [3.329, 9.028, 8.211], [9.567, 7.525, 5.504], [6.842, 2.643, 7.28], [7.81, 3.418, 11.124], [9.693, 0.297, 14.231], [2.776, 9.027, 11.436], [9.586, 1.097, 12.893], [4.688, 4.425, 11.103], [3.652, 8.71, 13.829], [6.923, 6.089, 10.901], [1.168, 4.604, 12.056], [0.917, 8.671, 13.028], [2.483, 0.524, 13.26], [10.322, 3.632, 24.515], [3.323, 9.428, 19.076], [10.33, 7.863, 20.687], [10.32, 10.322, 22.99], [5.07, 9.204, 22.703], [6.841, 5.356, 20.882], [5.04, 6.807, 20.339], [5.07, 6.482, 22.504], [5.071, 3.952, 22.694], [6.818, 3.633, 24.513], [3.332, 2.634, 20.48], [8.57, 9.207, 22.697], [5.086, 1.557, 20.381], [6.82, 5.071, 22.984], [10.323, 6.438, 24.455], [10.318, 1.189, 24.467], [6.886, 0.085, 20.778], [1.569, 9.202, 22.698], [10.317, 5.344, 20.873], [3.373, 4.271, 16.985], [1.569, 7.73, 24.087], [3.294, 0.128, 20.798], [3.351, 4.13, 18.975], [8.571, 3.957, 22.701], [8.678, 0.212, 18.791], [1.418, 0.238, 18.888], [8.578, 5.392, 18.901], [6.818, 9.353, 19.062], [5.078, 1.231, 22.506], [8.57, 6.485, 22.501], [3.317, 8.878, 24.517], [6.808, 7.869, 20.548], [3.313, 7.898, 20.574], [5.113, 0.241, 18.898], [6.864, 4.118, 19.311], [1.57, 2.483, 24.092], [8.561, 6.792, 20.367], [5.07, 7.731, 24.09], [3.255, 9.886, 17.056], [8.574, 2.929, 18.792], [10.322, 5.069, 22.984], [3.321, 6.436, 24.459], [1.575, 6.479, 22.501], [10.318, 8.88, 24.514], [3.32, 10.316, 22.989], [10.318, 9.331, 19.284], [6.82, 6.439, 24.458], [6.821, 8.88, 24.516], [8.571, 1.237, 22.506], [1.581, 1.562, 20.383], [1.572, 3.95, 22.697], [5.208, 5.447, 18.847], [3.322, 3.63, 24.514], [3.321, 5.068, 22.984], [8.569, 7.735, 24.086], [5.072, 2.485, 24.088], [3.323, 1.188, 24.458], [8.578, 1.479, 20.371], [1.566, 1.23, 22.509], [8.618, 8.216, 18.836], [5.042, 8.227, 18.786], [6.82, 10.322, 22.991], [10.3, 4.12, 19.294], [1.534, 8.234, 18.825], [6.865, 2.64, 20.699], [8.571, 2.484, 24.093], [6.768, 9.682, 16.948], [10.304, 2.634, 20.681], [6.825, 1.19, 24.466], [1.478, 2.956, 18.785], [1.45, 5.44, 18.833], [1.604, 6.778, 20.35], [5.495, 5.099, 16.202], [5.202, 2.961, 18.806], [4.946, 1.018, 16.495], [10.199, 8.932, 15.681], [3.085, 7.752, 16.187], [1.355, 4.962, 16.174], [3.319, 5.368, 20.738], [8.197, 8.047, 15.363], [6.064, 1.186, 12.298], [1.6, 1.17, 16.606], [8.376, 1.46, 16.484], [10.276, 0.088, 20.878]]}, "structure_after_r2SCAN": {"cell_angstrom": [10.5, 10.5, 30.0], "elements": "O O O O O O Si Si O Si Si O Si Si O O O Si O O O O O Si O Si O O O O O O Si O O Si Si Si O Si O O O O Si O O O Si O O Si Si Si O Si O O O Si O Si O O O Si O O O Si O O O Hf O Hf O O Hf O O O O O Hf Hf O O O O O O Hf O Hf O O O O Hf O O O O O O Hf Hf Hf Hf O O Hf O O O Hf Hf O O O Hf O O O Hf Hf Hf O Hf O O O Hf Hf O O Hf O O O O O Hf Tl O Tl Tl Tl Tl O O Tl Tl Tl O", "tags": "010010110101110000001111100001100101110110010101000011100010001111111111211221122212122212112112111122211112121122222122212122222121121112112111111111111111", "positions_angstrom": [[6.141, 8.973, 7.778], [10.155, 4.224, 11.673], [9.391, 1.949, 9.538], [10.166, 5.298, 6.732], [0.694, 7.74, 10.424], [6.963, 2.756, 8.89], [8.335, 3.195, 9.621], [2.473, 9.348, 12.968], [1.742, 6.793, 5.96], [4.29, 8.644, 10.909], [8.683, 5.002, 7.338], [8.74, 0.428, 11.626], [8.743, 3.866, 12.369], [6.926, 8.979, 15.57], [5.403, 3.307, 6.933], [3.148, 7.397, 8.137], [1.824, 9.548, 8.461], [3.17, 6.574, 6.732], [3.683, 3.306, 8.91], [4.172, 9.455, 9.527], [5.344, 9.224, 11.983], [8.921, 2.549, 13.278], [9.17, 7.303, 12.104], [3.432, 3.569, 10.495], [4.512, 7.053, 10.695], [0.199, 6.823, 6.482], [8.494, 9.266, 7.054], [4.538, 7.1, 6.004], [6.724, 8.22, 5.483], [0.509, 1.422, 11.977], [1.78, 3.387, 13.054], [7.877, 6.436, 7.117], [0.592, 8.653, 9.048], [2.095, 4.472, 10.7], [10.077, 9.801, 9.531], [9.035, 0.413, 10.021], [0.318, 7.473, 11.996], [5.484, 8.582, 13.619], [7.638, 0.006, 9.292], [7.688, 6.562, 12.316], [5.597, 7.993, 15.272], [3.407, 5.007, 6.984], [8.854, 4.558, 8.911], [1.108, 6.116, 12.529], [5.357, 8.448, 6.421], [8.073, 5.147, 13.084], [4.016, 9.436, 6.763], [3.14, 2.148, 11.273], [8.147, 7.855, 6.272], [7.968, 3.675, 6.653], [6.979, 1.038, 6.945], [7.304, 10.127, 7.766], [2.0, 1.84, 12.425], [5.424, 5.742, 10.407], [6.43, 9.863, 14.174], [4.506, 4.257, 7.899], [0.11, 7.644, 7.884], [5.345, 5.358, 8.813], [6.522, 7.351, 13.074], [3.329, 9.028, 8.211], [9.567, 7.525, 5.504], [6.842, 2.643, 7.28], [7.815, 3.42, 11.123], [9.792, 0.3, 14.188], [2.809, 8.999, 11.443], [9.64, 1.095, 12.862], [4.701, 4.424, 11.104], [3.721, 8.693, 13.814], [6.941, 6.075, 10.902], [1.182, 4.572, 12.034], [0.969, 8.624, 13.035], [2.51, 0.497, 13.242], [10.359, 4.121, 24.438], [3.355, 9.856, 19.04], [10.37, 8.328, 20.632], [10.357, 10.812, 22.913], [5.108, 9.693, 22.626], [6.856, 5.829, 20.79], [5.073, 7.234, 20.262], [5.107, 6.971, 22.426], [5.108, 4.442, 22.616], [6.855, 4.122, 24.436], [3.363, 3.083, 20.385], [8.607, 9.697, 22.62], [5.13, 1.994, 20.296], [6.857, 5.56, 22.906], [10.36, 6.928, 24.378], [10.355, 1.678, 24.39], [6.912, 0.555, 20.689], [1.606, 9.692, 22.621], [10.367, 5.818, 20.783], [3.373, 4.506, 16.912], [1.606, 8.219, 24.01], [3.343, 0.598, 20.716], [3.378, 4.546, 18.92], [8.608, 4.446, 22.624], [8.704, 0.638, 18.717], [1.482, 0.663, 18.812], [8.61, 5.825, 18.843], [6.853, 9.765, 18.997], [5.115, 1.72, 22.429], [8.607, 6.974, 22.424], [3.354, 9.368, 24.44], [6.842, 8.325, 20.468], [3.35, 8.353, 20.513], [5.156, 0.662, 18.798], [6.891, 4.56, 19.242], [1.607, 2.972, 24.015], [8.601, 7.241, 20.296], [5.107, 8.221, 24.013], [3.299, 10.21, 16.97], [8.598, 3.354, 18.709], [10.359, 5.558, 22.907], [3.358, 6.925, 24.382], [1.612, 6.969, 22.424], [10.356, 9.369, 24.437], [3.357, 10.806, 22.912], [10.362, 9.763, 19.228], [6.856, 6.928, 24.381], [6.858, 9.37, 24.439], [8.608, 1.726, 22.429], [1.601, 2.009, 20.306], [1.609, 4.439, 22.62], [5.207, 5.863, 18.751], [3.358, 4.119, 24.437], [3.358, 5.558, 22.907], [8.606, 8.224, 24.008], [5.109, 2.974, 24.011], [3.36, 1.677, 24.381], [8.603, 1.931, 20.3], [1.603, 1.719, 22.432], [8.67, 8.646, 18.771], [5.067, 8.641, 18.715], [6.858, 10.812, 22.914], [10.326, 4.559, 19.229], [1.571, 8.657, 18.768], [6.898, 3.107, 20.636], [8.608, 2.974, 24.015], [6.82, 9.944, 16.86], [10.322, 3.103, 20.618], [6.862, 1.679, 24.389], [1.48, 3.372, 18.706], [1.509, 5.86, 18.749], [1.64, 7.214, 20.281], [5.478, 5.164, 16.124], [5.253, 3.376, 18.721], [5.016, 1.265, 16.399], [10.285, 9.081, 15.748], [3.247, 7.961, 16.369], [1.365, 5.231, 16.142], [3.354, 5.827, 20.664], [8.29, 8.213, 15.385], [6.065, 1.217, 12.433], [1.68, 1.525, 16.524], [8.478, 1.81, 16.5], [10.321, 0.566, 20.788]]}, "run_times": ["melt and quench of 2 cells with the learned potential PET-MAD, 64 runs (156 atoms): 1,839 to 5,260 s each on 4 vCPUs (AMD EPYC, Intel Xeon).", "r²SCAN relaxation, 122 runs (156 atoms): 89 to 1,435 s each on 16 vCPUs (AMD EPYC, Intel Xeon).", "HSE06 single point, 4 runs (156 atoms): 441 to 870 s each on 16 vCPUs (AMD EPYC, Intel Xeon)."]}